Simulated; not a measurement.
{"property": "XPS core-level shifts at a defect", "host": "4H-SiC", "formula": "SiC", "space_group": "P6_3mc", "defect": "a vacancy of C next to a vacancy of C", "symbol": "v_C–v_C(-2)", "charge": -2, "series": ["Core-level shifts of the host's atoms around native defects in 4H-SiC"], "method": "Every value is calculated by DFT, and not measured, in the plane-wave PAW program VASP 6.6.1. The cell has 160 sites, on a lattice from r²SCAN in our DFT code, with one mean-value k-point, a cutoff of 410 eV and the PAW files C and Si_GW. The start is the lowest state of this charge in an earlier search of many sites, shapes and spins, in r²SCAN and HSE06. Its relaxation is in the meta-GGA r²SCAN, as a closed shell. That state's bonds, charges and core levels are used to choose at most three atoms, within 5.5 Å of the defect. On that structure, r²SCAN, the screened hybrid HSE06 and the GGA PBEsol give each one's binding energy as the difference of two total energies (ΔSCF), without and with a whole core hole. Its electron leaves the cell, the valence electrons relax, and the atoms and the other core electrons are held. The hole has no spin, and there is no spin–orbit coupling. Such an energy holds a constant of the PAW file, so only its shift is given, from a reference in the same supercell. Our own code aligns each cell with the perfect one by its far atoms' core levels, and takes out the potential of a charged defect's images, as Kumagai and Oba's point charges (Phys. Rev. B 89, 195205) in the crystal's calculated static permittivity. Bader charges are from critic2, with the smooth valence density summed in the whole density's basins, so they can differ from all-electron ones. The warm-ups start from neutral atoms' density, which in a charged cell draws a harmless warning from VASP's mixer (BRMIX).", "definitions": "A positive shift is to a higher binding energy. It's that between two peaks of one sample, with one Fermi level, in the limit of few defects. A defect that moves the Fermi level also moves all the peaks together, which isn't counted. A charged defect's own potential is counted, with no screening by free carriers or by a nearby defect of the other sign. The initial-state part is from the Kohn–Sham core level in the ground state, and the screening part is the rest, which is negative where the electrons screen the hole better than at the reference. The final state is the one that an SCF with a closed shell reached, and there are no satellites, widths or intensities. Few atoms lie beside a dilute defect, so a shift doesn't show that its peak could be seen. A small v is a vacancy.", "lab_check": "This method missed its lab check, whose mark was a mean miss of 25%. On 36 shifts of a host's atom with one or two known bonds changed, r²SCAN's mean miss was 0.63 eV, or 56% of the measured shifts' mean size (59% in HSE06 and 52% in PBEsol). Of the 34 that were measured at 0.3 eV or more, it gave 33 the right sign and 1 almost no shift, but it gave the smaller shift of Si–H in silicon the wrong sign. All are lines of O, C, Si, Ge or As, so no metal's line was checked, and none was measured at a lone defect in a bulk crystal. They are of the same bond at a surface, at an interface or in a film, where its strain, screening and charge differ. Our shift was too large in 13 of the 14 where our defect was charged (mostly O–H), and too small in 15 of the 22 where it was neutral. On 6 shifts between two forms of a guest, mostly in heavily doped or implanted samples, r²SCAN's mean miss was 2.55 eV (89%), with every sign right. Most of that miss is from two shifts in SiO₂ between forms of opposite charge, which it made about 2.5 times too large.", "known_error": "In our tests in r²SCAN, a cell about twice as large moved 35 shifts at 16 charged defects by a mean 0.02 eV (1.5% of their mean size) and at most 0.08, and 12 shifts at 6 neutral ones by a mean 0.04 eV (6%) and at most 0.15, at a deep defect in silicon. A cutoff of 600 eV with harder PAW files for the light elements moved 20 shifts by a mean 0.01 eV (0.7%). Like atoms' core levels in the perfect cells differ by up to 0.04 eV, and mostly by under 0.01, so a shift of under 0.1 eV means little. Searching 61 defects again, with three times the random moves, found a lower state at 7 of their 183 stable charges (4%).", "notes": ["Any electrons in the empty site are counted in its neighbours' Bader charges, and can be shared out unevenly among like atoms, so only their sum is reliable.", "In our tests on a few gas molecules, the frozen core of this PAW file for Si made Si 2p shifts about 10% larger than all-electron ΔSCF's in PySCF with bonds to F or Cl, and about 20% with bonds to O."], "lines": [{"line": "Si 2p", "atom": "Si1", "which": "the Si whose bonds the defect changes most, or one of several such, which is on or near a site of its own, 1.0 Å from the nearest part of the defect", "neighbours_in_r²SCAN": "2 C at 2.15 to 2.25 Å and 3 Si at 2.33 to 2.42 Å", "Bader_charge_in_r²SCAN_e": 1.09, "against": "the line of Si on the same kind of site in the perfect crystal", "note": "With the hole the far atoms feel only part of the charge that they do of a hole in the perfect crystal (63% in PBEsol). So some charge may have fallen towards that hole, or another final state may lie close by, and this shift is less sure.", "shift_eV": {"r²SCAN": -2.02, "HSE06": -1.87, "PBEsol": -1.84}, "shift_from_the_mean_line_of_all_its_sites_eV": {"r²SCAN": -2.01, "HSE06": -1.85, "PBEsol": -1.82}, "agreement_between_methods": "The three methods agree on the sign. They span 0.18 eV, or 9% of their mean size.", "parts_in_r²SCAN_eV": {"initial_state": -1.28, "screening": -0.74}, "alignment_and_images_included_in_r²SCAN_eV": -0.74, "reference_sites_in_r²SCAN": [{"share": 0.5, "neighbours": "4 C at 1.88 to 1.89 Å", "Bader_charge_e": 2.74, "shift_from_the_mean_eV": -0.02}, {"is_this_atom's": true, "share": 0.5, "neighbours": "4 C at 1.89 to 1.90 Å", "Bader_charge_e": 2.73, "shift_from_the_mean_eV": 0.02}]}, {"line": "C 1s", "atom": "C12", "which": "the C whose bonds the defect changes most, or one of several such, which is on or near a site of its own, 3.0 Å from the nearest part of the defect", "neighbours_in_r²SCAN": "4 Si at 1.85 to 2.25 Å", "Bader_charge_in_r²SCAN_e": -2.56, "against": "the line of C on the same kind of site in the perfect crystal", "shift_eV": {"r²SCAN": -1.25, "HSE06": -1.23, "PBEsol": -1.17}, "shift_from_the_mean_line_of_all_its_sites_eV": {"r²SCAN": -1.27, "HSE06": -1.26, "PBEsol": -1.2}, "agreement_between_methods": "The three methods agree on the sign. They span 0.08 eV, or 7% of their mean size.", "parts_in_r²SCAN_eV": {"initial_state": -0.82, "screening": -0.43}, "alignment_and_images_included_in_r²SCAN_eV": -0.72, "reference_sites_in_r²SCAN": [{"is_this_atom's": true, "share": 0.5, "neighbours": "4 Si at 1.88 to 1.90 Å", "Bader_charge_e": -2.73, "shift_from_the_mean_eV": -0.03}, {"share": 0.5, "neighbours": "4 Si at 1.89 Å", "Bader_charge_e": -2.73, "shift_from_the_mean_eV": 0.03}]}, {"line": "C 1s", "atom": "C18", "which": "of the C at and around the defect, the one with the largest initial-state shift, which is on or near a site of its own, 3.2 Å from the nearest part of the defect", "neighbours_in_r²SCAN": "4 Si at 1.84 to 1.89 Å", "Bader_charge_in_r²SCAN_e": -2.78, "against": "the line of C on the same kind of site in the perfect crystal", "shift_eV": {"r²SCAN": -1.13, "HSE06": -1.16, "PBEsol": -1.07}, "shift_from_the_mean_line_of_all_its_sites_eV": {"r²SCAN": -1.16, "HSE06": -1.18, "PBEsol": -1.1}, "agreement_between_methods": "The three methods agree on the sign. They span 0.09 eV, or 8% of their mean size.", "parts_in_r²SCAN_eV": {"initial_state": -1.03, "screening": -0.1}, "alignment_and_images_included_in_r²SCAN_eV": -0.72, "reference_sites_in_r²SCAN": [{"is_this_atom's": true, "share": 0.5, "neighbours": "4 Si at 1.88 to 1.90 Å", "Bader_charge_e": -2.73, "shift_from_the_mean_eV": -0.03}, {"share": 0.5, "neighbours": "4 Si at 1.89 Å", "Bader_charge_e": -2.73, "shift_from_the_mean_eV": 0.03}]}], "structure_in_r²SCAN": {"shape": "A 4-fold site of C is empty. A 4-fold site of C is empty. The two empty sites are 3.08 Å apart. Of the host's other atoms, these have drawn together: Si–Si from 3.08 to 2.33 Å, Si–Si from 3.08 to 2.42 Å and Si–Si from 3.08 to 2.42 Å. The empty site of C is of kind 2 of 2, which has 4 Si at 1.89 Å in the perfect crystal. The empty site of C is of kind 2 of 2, which has 4 Si at 1.89 Å in the perfect crystal.", "largest_force_eV_per_Å": 0.03, "triplet_above_the_closed_shell_at_this_structure_and_k_point_eV": 0.69, "nearest_and_most_shifted_atoms": {"columns": "atom, x, y and z (Å from the defect's middle), Bader charge (e), and initial-state shift (eV; C 1s and Si 2p) from its own site in the perfect crystal, or for one of the defect's own atoms from its reference", "rows": ["Si1 -0.129 0.952 0.363 +1.09 -1.28", "Si2 0.491 -2.142 0.473 +1.89 -0.38", "Si3 -2.180 -2.286 0.719 +1.77 -1.14", "Si4 -0.594 -1.329 -1.844 +1.88 -0.85", "Si5 2.195 0.366 0.707 +1.81 -1.18", "Si6 0.666 1.300 -1.901 +1.78 -1.22", "Si7 0.671 3.117 0.692 +1.74 -0.99", "C8 -2.195 1.375 -0.029 -2.59 -0.68", "C9 -3.754 -1.349 0.018 -2.69 -0.40", "C10 -2.233 -0.460 -2.464 -2.67 -0.37", "C11 3.770 1.314 0.015 -2.69 -0.40", "C12 -0.710 0.482 2.481 -2.56 -0.82", "C13 0.736 -2.192 2.468 -2.67 -0.68", "C14 2.268 3.961 0.012 -2.71 -0.35", "C15 2.259 -1.364 -0.013 -2.70 -0.91", "C16 0.715 -3.993 -0.030 -2.71 -0.61", "C17 -0.803 2.256 -2.585 -2.75 -0.89", "C18 0.830 -0.432 -2.628 -2.78 -1.03"]}, "primitive_cell_Å": ["3.0779 0.0000 0.0000", "-1.5390 2.6655 0.0000", "0.0000 0.0000 10.0772"], "supercell_matrix": [[0, 4, 0], [2, -1, -1], [-5, -2, 0]], "nearest_image_Å": 12.3}, "run_times": ["r²SCAN relaxation in VASP, with core levels and a triplet's single point (158 atoms): 501 s on 16 vCPUs (AMD EPYC).", "r²SCAN relaxation of the perfect cell in VASP, with core levels and Bader charges (160 atoms): 369 s on 16 vCPUs (AMD EPYC).", "r²SCAN single point in VASP, and its Bader charges in critic2, 2 runs (158 to 160 atoms): 142 to 228 s each on 16 vCPUs (AMD EPYC).", "r²SCAN single points without a core hole and with each, in VASP, from a semilocal warm-up, 3 runs (158 to 160 atoms): 379 to 752 s each on 16 vCPUs (AMD EPYC).", "HSE06 single point without a core hole, in VASP, from a semilocal warm-up, 2 runs (158 to 160 atoms): 586 to 651 s each on 16 vCPUs (AMD EPYC).", "HSE06 single point with a core hole, in VASP, from a semilocal warm-up, 7 runs (158 to 160 atoms): 339 to 755 s each on 16 vCPUs (AMD EPYC).", "PBEsol single points without a core hole and with each, in VASP, from a semilocal warm-up, 3 runs (158 to 160 atoms): 191 to 359 s each on 16 vCPUs (AMD EPYC).", "PBEsol single point without a core hole, in VASP, from a semilocal warm-up (160 atoms): 72 s on 16 vCPUs (AMD EPYC)."]}